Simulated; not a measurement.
{"formula": "Sc4AgAu2Ga", "space_group": "R-3m", "property": "electric field gradients and quadrupole couplings", "method": {"name": "r²SCAN", "program": "dft", "known_error": "These runs use's own PAW data, which differ from the ground state's."}, "notes": ["The gradients are for atoms at rest. Vzz is the tensor's principal value of largest size. A coupling is the size of eQVzz/h, for the isotope's tabulated quadrupole moment Q (Stone, IAEA, INDC(NDS)-0833, 2021). A site's number counts its element's sites in the structure's order.", "Spin–orbit coupling is left out, which can move the gradients at and beside Au. In our tests it moved some heavy elements' by next to nothing, and Bi's in Bi₂Se₃ by over half."], "caution": "Some of these results are doubtful; see the notes after them.", "structure": {"cell": {"a": 4.783, "c": 23.471}, "sites": [["Sc", "6c", 0, 0, 0.1264], ["Sc", "6c", 0, 0, 0.3762], ["Ag", "3a", 0, 0, 0], ["Au", "6c", 0, 0, 0.2517], ["Ga", "3b", 0, 0, 0.5]], "relaxed_in": "r²SCAN", "starting_structure": "a calculated one from the Alexandria database"}, "values": {"sites": {"Sc1": {"Vzz_1e21_V_per_m2": -0.09, "asymmetry": 0.0, "isotope": "45Sc", "quadrupole_coupling_size_MHz": 0.456, "highest_NQR_line_MHz": 0.098}, "Sc2": {"Vzz_1e21_V_per_m2": 0.04}, "Ag": {"Vzz_1e21_V_per_m2": -1.15, "asymmetry": 0.0}, "Au": {"Vzz_1e21_V_per_m2": 0.49, "asymmetry": 0.0, "Vzz_axis": "along c (towards a neighbouring Sc)", "isotope": "197Au", "quadrupole_coupling_size_MHz": 6.53, "highest_NQR_line_MHz": 3.27}, "Ga": {"Vzz_1e21_V_per_m2": -0.03}}}, "ground_state": {"method": "r²SCAN", "program": "dft", "energy_above_hull_meV_per_atom": 20, "magnetic_order": "none"}, "notes_on_the_results": {"notes": ["At Au, a coarser mesh of k-points changes the gradient by 19%.", "By Löwdin's projections in the DFT code, Au's d orbitals hold 9.58 electrons, and dxy + dx²−y² − (dxz + dyz)/2 − dz² is 0.00, with z along the axis of Vzz. These counts move charge from anions to cations, so they compare only between sites with like neighbours, and to about 0.03 electron. A positive imbalance makes Vzz more positive, but uneven p orbitals, which aren't counted, often outweigh it.", "The gradient at Au is less sure than the known error says. Those of linear gold(I) were 11 to 38% too small, and those of square-planar gold(III) up to 1.9 mm/s off, most of all where the measured one is near zero.", "At Sc1, Sc2, Ag and Ga, a coarser mesh of k-points may change the gradient by up to a quarter, or by 0.04 × 10²¹ V/m² where it is small.", "At Sc2 the asymmetry comes out as 0.00, and 45Sc's coupling and highest NQR line as 0.212 and 0.045 MHz. Only Vzz is given as a value, and it shows only that the gradient is near zero, since in a metal so small a one may be mostly the k-mesh's noise.", "At Ga the asymmetry comes out as 0.00, and 69Ga's coupling and highest NQR line as 0.107 and 0.053 MHz. Only Vzz is given as a value, and it shows only that the gradient is near zero, since in a metal so small a one may be mostly the k-mesh's noise."]}, "run_times": {"this_property": ["r²SCAN single point with electric field gradients (8 atoms, 2,916 k-points): 69 s on 4 vCPUs (Intel Xeon).", "r²SCAN single point with electric field gradients on a coarser k-mesh as a check (8 atoms, 1,323 k-points): 93 s on 4 vCPUs (Intel Xeon).", "r²SCAN single point (8 atoms, 784 k-points): 14 s on 4 vCPUs (AMD EPYC).", "Together these used 12 vCPU-minutes."]}}